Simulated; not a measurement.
{"step": "TaH2* → TaH* + H*", "face": "TaSi₂(10-12)", "about": "Part of a network of reactions for the thermal atomic layer deposition of TaSi2 on itself. The slab was cut from the crystal at rev-vdW-DF2's lattice (a = 4.800, c = 6.586 Å), and is 7.6 Å thick, with its lowest 52% of atoms held and Si outermost. In rev-vdW-DF2 it had the lowest surface energy of 24 endings of 6 low-index faces that aren't polar, each in its smallest cell, at chemical potentials midway between those of the film's equilibria with its two neighbouring solids. In rev-vdW-DF2's tests of this slab with Cl, CO and an adatom, a finer k-mesh than the energies' moved an energy of adsorption by up to 0.009 eV (0.6%), a wider cell (where the site was the same) by 0.01 eV (0.7%), and more held layers by 0.06 eV (3.8%), where the percentages are of those energies' mean size.", "method": "Plane-wave PAW DFT in our DFT code. rev-vdW-DF2 made the structures and vibrations, from starts that learned potentials proposed, and r²SCAN+rVV10, optB88-vdW and RPBE are single points on those structures. optB88-vdW is close kin to rev-vdW-DF2, so their agreement shows little, and RPBE has no dispersion, so it binds large fragments too weakly. A star marks what is adsorbed. Each fragment is alone in its cell on a clean face, where a film that grows is crowded and rough. Energies are electronic, with no zero-point energy unless they say so. The slab is Ta27Si60, with its lowest 45 atoms held, in a cell of 1.53 nm² by 22.5 Å, with a dipole correction. Its k-mesh is 2×2 shifted for structures and 3×3 shifted for energies, which are extrapolated from a Gaussian smearing of 0.2 eV. Each energy had a search for lower electronic states. rev-vdW-DF2's also tested for a magnet, and the other methods have spin only where it found one. Wavenumbers are with the slab held still, so by the reduced mass the stretch of a bond to one of its atoms is too low, by up to about half where that atom is much the lighter. Reactants and products are each at their lowest found, and apart, from runs that aren't among those timed here. Atoms count as bonded within 1.22 times the sum of their covalent radii plus 0.1 Å, and hollows of different stacking aren't told apart.", "search": "The learned potential PET-MAD began 18 scans and 40 guesses with the bonds half made, and refined the lowest, which it also tried at 24 other places. Another learned potential climbed from 32 copies of the lowest tops. DFT tried 3 of the lowest paths, and a lower one may exist. Moves between sites and conformers are taken to be faster than the step. One calculator jumped between all these structures, which is the likely cause of any warning on its trajectory's energy.", "known_errors": ["Against 15 barriers of small molecules on Ru, Rh, Ir and NiAl, derived from measurements (three are those of functionals that match molecular beams, one of them RPBE), the mean absolute error was 0.41 eV (46% of the mean size) in rev-vdW-DF2, 0.50 (55%) in r²SCAN+rVV10, 0.35 (39%) in optB88-vdW and 0.16 (18%) in RPBE. On average rev-vdW-DF2 put the 7 from the gas 0.56 eV (77%) too low, the 5 splittings on the surface 0.29 eV (31%) too low and the 3 recombinations 0.28 eV (22%) too high. In rev-vdW-DF2, 29 differences between them of over 0.2 eV (0.87 on average) were 58% off, and 86% had the right sign. So rev-vdW-DF2 missed our pass mark (0.2 eV and 25%, with differences under 50% off and 85% right in sign). RPBE met it. Trends between faces are barely tested. No measured case had a halogen, a precursor or a large ligand, or was on Mo or a silicide.", "In all 26 whole reactions that were checked against tabulated enthalpies (of metal halides, carbonyls and RuO₄), all four methods put the way from the gaseous precursor to the film too far uphill, by a mean 1.6 to 1.9 eV a molecule (47% to 57% of the mean size). Their spread doesn't show this error, and how it's shared among the steps is unknown.", "A random 162 steps were searched again on PET-MAD alone, about three times as hard and from another seed. In rev-vdW-DF2 its top was over 0.1 eV lower (about 14% of a typical barrier) in 24, and that much higher in 11. Only 10 of the lower ones were converged saddles that lead to the products, and those were at most 0.5 eV lower.", "As a test of the program alone, VASP made r²SCAN+rVV10 single points on the same structures for 1099 steps of smaller fragments without spin. Its barriers differed from our DFT code's by a mean 0.004 eV (0.6% of their mean size), and by at most 0.03."], "outcome": "The top is a saddle that was converged on DFT's forces, with a negative curvature along its mode. DFT relaxations from its two sides gave the structures before and after it. Those could stop at 0.05 eV/Å, so either may be a shelf and no true minimum.", "top_above_the_reactants_eV": {"rev-vdW-DF2": 0.57, "r²SCAN+rVV10": 0.62, "optB88-vdW": 0.58, "RPBE": 0.53, "range": "0.09 eV, 16% of their mean size (0.05 eV without RPBE)"}, "reaction_energy_eV": {"rev-vdW-DF2": 0.22, "r²SCAN+rVV10": 0.18, "optB88-vdW": 0.24, "RPBE": 0.21, "range": "0.06 eV, 28% of their mean size (0.06 eV without RPBE)", "signs": "agree"}, "rates": {"about": "By transition-state theory, at kT/h over the highest in free energy of the top and the two sides, with no tunnelling, diffusion or count of equivalent paths. Where two fragments meet, a constant is per site, and is to be multiplied by both coverages. The adsorbate's atoms vibrate harmonically on a rigid slab, with imaginary modes and those under 50 cm⁻¹ raised to that, which understates the entropy of what is loosely bound.", "°C": [200, 300, 400], "forward": {"rev-vdW-DF2_zero_point_change_to_the_top_eV": -0.07, "rev-vdW-DF2_prefactor_over_the_top_at_300_°C_per_s": "1.3e+13", "log10_rate_constant_per_s": {"rev-vdW-DF2": [7.7, 8.7, 9.4], "r²SCAN+rVV10": [7.2, 8.3, 9.1], "optB88-vdW": [7.6, 8.6, 9.4], "RPBE": [8.1, 9.1, 9.7], "range": [0.9, 0.8, 0.6], "range_without_RPBE": [0.5, 0.4, 0.3]}}, "backward": {"rev-vdW-DF2_zero_point_change_to_the_top_eV": -0.06, "rev-vdW-DF2_prefactor_over_the_top_at_300_°C_per_s": "1.0e+13", "log10_rate_constant_per_s": {"rev-vdW-DF2": [9.9, 10.5, 10.9], "r²SCAN+rVV10": [8.9, 9.7, 10.2], "optB88-vdW": [10.0, 10.6, 11.0], "RPBE": [10.2, 10.7, 11.1], "range": [1.3, 1.0, 0.9], "range_without_RPBE": [1.1, 0.9, 0.8]}}}, "in_rev-vdW-DF2": {"apart": {"TaH2*": "Ta to 3 Si and 3 Ta; H to 1 Ta (×2)", "TaH*": "Ta to 3 Si and 3 Ta; H to 1 Ta", "H*": "H to 1 Si and 1 Ta"}, "along_the_path": {"before": {"eV_against_the_top_on_the_structures_mesh": -0.56, "parting_Ta1–H2_Å": 1.93, "bonded": "Ta to 3 Si and 3 Ta; H to 1 Ta (×2)"}, "top": {"eV_against_the_top_on_the_structures_mesh": 0.0, "parting_Ta1–H2_Å": 2.82, "bonded": "Ta to 3 Si and 3 Ta; H to 1 Si and 1 Ta; H to 1 Ta"}, "after": {"eV_against_the_top_on_the_structures_mesh": -0.08, "parting_Ta1–H2_Å": 3.51, "bonded": "Ta to 3 Si and 3 Ta; H to 1 Si and 1 Ta; H to 1 Ta"}}, "at_the_top": {"bonds_to_the_slab_Å": {"Ta1–Si(s)": [2.51, 2.51, 2.55], "Ta1–Ta(s)": [2.71, 2.9, 3.13], "H2–Ta(s)": [1.9], "H2–Si(s)": [1.9], "H3–Ta(s)": [1.92]}, "own_bonds_Å": {"Ta1–H3": 1.94}, "bader_charge_e": -0.19, "bader_charges_e": {"Ta1": 0.77, "H2": -0.46, "H3": -0.5}, "work_function_eV": {"clean": 4.94, "with_it": 4.64}, "d_band_centre_of_the_bonded_atoms_when_clean_eV": 0.61, "largest_move_of_a_slab_atom_Å": 1.24, "wavenumbers_cm-1": "535i 109 134 145 365 613 1244 1284 1382", "structure_Å": "Ta1 0.00 0.00 0.35; H2 2.75 -0.15 0.98; H3 0.54 1.86 0.56; Si(s) 0.31 -0.62 -2.05; Ta(s) -2.04 -1.76 -1.24; Ta(s) 1.21 1.84 -1.23; Ta(s) 2.50 -1.06 -0.67; Si(s) -2.44 0.55 -0.13; Si(s) 0.15 -2.50 0.18; Si(s) 3.50 1.32 0.03"}}, "doubts": ["Some of these results are doubtful; see the notes after them."], "notes_on_the_results": {"doubts": ["TaH2* moves an atom of the slab by 1.26 Å, so it doesn't simply lie on the face as that was cut.", "TaH* moves an atom of the slab by 1.32 Å, so it doesn't simply lie on the face as that was cut.", "The top moves an atom of the slab by 1.24 Å, so it doesn't simply lie on the face as that was cut."]}, "run_times": ["a search for a fragment's poses with the learned potential PET-MAD (90 atoms): 355 s on 16 vCPUs (Intel Xeon).", "a search for a step's saddles with the learned potential PET-MAD (90 atoms): 672 s on 16 vCPUs (Intel Xeon).", "rev-vdW-DF2 search for a saddle and its ends in our DFT code, with the learned potential PET-MAD choosing the steps (90 atoms): 1,160 s on 16 vCPUs (AMD EPYC).", "rev-vdW-DF2 relaxation of a slab in our DFT code (87 atoms): 36 s on 16 vCPUs (AMD EPYC).", "rev-vdW-DF2 single point on a slab in our DFT code, with a search for lower electronic states, 3 runs (87 to 90 atoms): 24 to 842 s each on 16 vCPUs (AMD EPYC, Intel Xeon).", "r²SCAN+rVV10 single point on a slab in our DFT code, with a search for lower electronic states, 2 runs (87 to 90 atoms): 109 to 263 s each on 16 vCPUs (AMD EPYC, Intel Xeon).", "optB88-vdW single point on a slab in our DFT code, with a search for lower electronic states, 2 runs (87 to 90 atoms): 45 to 52 s each on 16 vCPUs (AMD EPYC).", "RPBE single point on a slab in our DFT code, with a search for lower electronic states, 2 runs (87 to 90 atoms): 39 to 57 s each on 16 vCPUs (AMD EPYC).", "searches for saddles and their ends with a learned potential, and not DFT (90 atoms): 25 s on one shared H100.", "rev-vdW-DF2 force constants of an adsorbate by finite differences in our DFT code (90 atoms): 294 s on 16 vCPUs (AMD EPYC)."]}